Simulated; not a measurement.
{"formula": "La6MgSn2S14", "space_group": "P3", "property": "band gap under pressure", "method": {"name": "r²SCAN, from cells of slightly less and more volume with the shape and atoms relaxed, at 0 K", "program": "dft", "known_error": "In our tests of r²SCAN on nine mostly stiff crystals without moments, the gap's dE/d ln V was on average 1.0 eV from the measured one and its dE/dP 7 meV per GPa, though a soft crystal's error per GPa can be many times that."}, "notes": ["The slopes leave out spin–orbit coupling, which can change them.", "The remaining notes are on the crystal's structure and ground state.", "The gap in r²SCAN is typically 20 to 30% too narrow, by our tests."], "caution": "Some of these results are doubtful; see the notes after them.", "structure": {"cell": {"a": 10.38, "c": 6.04}, "sites": [["La", "3d", 0.1323, 0.3577, 0], ["La", "3d", 0.356, 0.2226, 0.4949], ["Mg", "1a", 0, 0, 0.7741], ["Sn", "1b", "1/3", "2/3", 0.4249], ["Sn", "1c", "2/3", "1/3", 0.9164], ["S", "1b", "1/3", "2/3", 0.8137], ["S", "1c", "2/3", "1/3", 0.3061], ["S", "3d", 0.0928, 0.5782, 0.2589], ["S", "3d", 0.0944, 0.2452, 0.5405], ["S", "3d", 0.2456, 0.1537, 0.0111], ["S", "3d", 0.5164, 0.0923, 0.7523]], "relaxed_in": "r²SCAN", "starting_structure": "a guess, made by putting other elements into another crystal's structure, and relaxing or resizing it with learned potentials"}, "values": {"gap_slope_with_pressure_meV_per_GPa": -18.7, "gap_slope_with_log_volume_eV": 1.1, "least_direct_gap_slope_with_log_volume_eV": null, "hydrostatic_bulk_modulus_GPa": 58.9}, "ground_state": {"method": "r²SCAN", "program": "dft", "energy_above_hull_meV_per_atom": 0, "band_gap_eV": 2.44, "band_gap_with_spin_orbit_eV": 2.42, "magnetic_order": "none"}, "notes_on_the_results": {"notes": ["With 2% less and more volume (steps of 0.02 in ln V), and the shape and atoms relaxed, the pressure changes by +1.24 and −1.12 GPa, which is a bulk modulus of 58.9 GPa. Each 1% of volume changes a by 0.27% and c by 0.46%.", "The r²SCAN gap changes by −23 meV when squeezed and by +21 meV when stretched, so dE/d ln V is 1.10 eV and dE/dP is −18.7 meV per GPa.", "The least direct gap changes by −34 meV when squeezed and by +1 meV when stretched. Those make no single slope. The squeezed side alone gives a dE/d ln V of 1.68 eV and the stretched side 0.04, and neither counts as a result."]}, "run_times": {"this_property": ["r²SCAN relaxation in a fixed cell, 7 runs (23 atoms, 72 k-points): from 19 s (1 step) to 60 s (5 steps) on 16 vCPUs (AMD EPYC), summing to 4.5 min.", "r²SCAN single point with band energies, 3 runs (23 atoms, 24 k-points, bands at 28 k-points): 21 to 24 s each on 16 vCPUs (AMD EPYC), summing to 66 s.", "Together these used 89 vCPU-minutes."]}}